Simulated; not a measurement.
{"material": "PtTeSe on HfS₂", "family": "stacked monolayers of transition-metal dichalcogenides", "design": {"first": "HfS2", "second": "PtTeSe"}, "what": "The band offsets of one monolayer on another. The barrier for an electron is the second sheet's conduction edge less the first's, and for a hole the first's valence edge less the second's. Where a sheet's two faces are of different elements, the one named last faces the other sheet. A polar sheet's free structure may be given either way up. No sheet's stability was tested. Structures are Cartesian, in Å.", "method": "Each free sheet is relaxed in r²SCAN+rVV10 within its structure type, after a rough relaxation in PBEsol. Its band edges against the vacuum are HSE06's, with r²SCAN's shift by spin–orbit coupling. A slightly strained common cell, relaxed in r²SCAN+rVV10, adds the dipole that joining makes. It stands for a twisted or incommensurate stack, on which the spacing and binding depend. The sheets' mixing of states and screening of each other are left out, as are excitons, and an alloy is one ordered cell. All is in VASP, without spin polarisation.", "check_against_measurements": {"summary": "Five measured barriers for electrons, all between dichalcogenides of Mo, W or Pt, were missed by 0.07 eV on average, and the difference between two that share a sheet by 0.13 eV, against 0.29 for predicting no change. Three are differences of excitons' energies that neglect their binding, so are probably too small (Baranowski 2017, Catanzaro 2023, Zhao 2024), one is converted from a valence offset (Li 2021, with Goryca 2019's gaps), and the only one from tunnelling spectra was missed by 0.26 eV (Zhang 2025). No polar sheet, no sheet of Zr, Hf or Pd, and no gap or binding energy was checked.", "properties": {"barrier for electrons": {"bar": "missed, with only five measured junctions and four independent changes, where it asks for six of each (their error in a change was 0.13 eV, against 0.29 for predicting none)", "least_change_taken_as_resolved": "0.3 eV"}}, "failed": {"barrier for holes": "an error in a change of 1.12 eV, against a bar of 0.35 and 1.07 for predicting no change, mostly through three doubtful measurements among nine"}}, "first": {"name": "HfS2", "formula": "HfS2", "structure_type": "octahedra, like CdI₂", "edges_against_the_facing_vacuum_eV": {"r2SCAN": {"valence": -6.692, "conduction": -5.065}, "HSE06": {"valence": -6.999, "conduction": -4.911}, "HSE06_with_spin_orbit_shift": {"valence": -6.925, "conduction": -4.918}}, "edges_in_this_cell's_zone": ["Γ", "M"], "gap_eV": 2.007, "least_direct_gap_eV": 2.883, "vacuum_rise_from_far_to_facing_side_eV": 0.0, "before_relaxing": {"symbols": ["S", "Hf", "S"], "cell": [[3.6465, 0.0, 0.0], [-1.82325, 3.157962, 0.0], [0.0, 0.0, 16.877623]], "positions": [[-0.0, 2.105308, 7.0], [0.0, 0.0, 8.438812], [1.82325, 1.052654, 9.877623]]}, "relaxed": {"symbols": ["S", "Hf", "S"], "cell": [[3.628752, 0.0, 0.0], [-1.814376, 3.142591, 0.0], [0.0, 0.0, 16.875097]], "positions": [[-0.0, 2.095061, 7.0], [-0.0, 0.0, 8.437548], [1.814376, 1.04753, 9.875097]]}}, "second": {"name": "PtTeSe", "formula": "PtTeSe", "structure_type": "octahedra, like CdI₂", "edges_against_the_facing_vacuum_eV": {"r2SCAN": {"valence": -5.848, "conduction": -4.722}, "HSE06": {"valence": -5.997, "conduction": -4.565}, "HSE06_with_spin_orbit_shift": {"valence": -5.727, "conduction": -4.596}}, "edges_in_this_cell's_zone": ["Γ", "0.82 Å⁻¹ from Γ"], "gap_eV": 1.131, "least_direct_gap_eV": 1.656, "vacuum_rise_from_far_to_facing_side_eV": 0.883, "before_relaxing": {"symbols": ["Se", "Pt", "Te"], "cell": [[3.6608, 0.0, 0.0], [-1.8304, 3.170346, 0.0], [0.0, 0.0, 17.188142]], "positions": [[-0.0, 2.113564, 7.0], [0.0, 0.0, 8.444454], [1.8304, 1.056782, 10.188142]]}, "relaxed": {"symbols": ["Se", "Pt", "Te"], "cell": [[3.832608, 0.0, 0.0], [-1.916304, 3.319136, 0.0], [0.0, 0.0, 16.727501]], "positions": [[-0.0, 2.212757, 7.0], [-0.0, 0.0, 8.309944], [1.916304, 1.106379, 9.727501]]}}, "alignment": "type II, with electrons in HfS₂ and holes in PtTeSe, 0.81 eV apart", "barriers_from_first_into_second_eV": {"electron": 0.317, "hole": -1.192}, "stack": {"principal_strains": [[0.0074, 0.0074], [-0.0072, -0.0072]], "spacing_A": 3.342, "rigid_binding_meV_per_A2": 14.33, "rise_of_second_sheet_by_the_dipole_eV": -0.006, "before_relaxing": {"symbols": ["S", "Hf", "S", "S", "Hf", "S", "S", "Hf", "S", "S", "Hf", "S", "S", "Hf", "S", "S", "Hf", "S", "S", "Hf", "S", "S", "Hf", "S", "S", "Hf", "S", "S", "Hf", "S", "S", "Hf", "S", "S", "Hf", "S", "S", "Hf", "S", "Se", "Pt", "Te", "Se", "Pt", "Te", "Se", "Pt", "Te", "Se", "Pt", "Te", "Se", "Pt", "Te", "Se", "Pt", "Te", "Se", "Pt", "Te", "Se", "Pt", "Te", "Se", "Pt", "Te", "Se", "Pt", "Te", "Se", "Pt", "Te", "Se", "Pt", "Te"], "cell": [[13.18045, 0.0, 0.0], [-6.590224, 11.414605, 0.0], [0.0, 0.0, 22.941598]], "positions": [[-1.52082, 9.073147, 7.0], [-3.041642, 10.536558, 8.437548], [-3.548582, 8.487783, 9.875097], [2.027762, 8.195101, 7.0], [0.506941, 9.658512, 8.437548], [0.0, 7.609737, 9.875097], [5.576345, 7.317054, 7.0], [4.055524, 8.780465, 8.437548], [3.548583, 6.73169, 9.875097], [9.124927, 6.439008, 7.0], [7.604106, 7.902419, 8.437548], [7.097165, 5.853644, 9.875097], [-0.50694, 5.560961, 7.0], [-2.027761, 7.024372, 8.437548], [-2.534702, 4.975597, 9.875097], [3.041643, 4.682914, 7.0], [1.520821, 6.146326, 8.437548], [1.013881, 4.097551, 9.875097], [6.590225, 3.804868, 7.0], [5.069404, 5.268279, 8.437548], [4.562463, 3.219504, 9.875097], [10.138808, 2.926821, 7.0], [8.617987, 4.390233, 8.437548], [8.111046, 2.341458, 9.875097], [0.506941, 2.048775, 7.0], [-1.013881, 3.512186, 8.437548], [11.659629, 1.463411, 9.875097], [4.055523, 1.170728, 7.0], [2.534702, 2.63414, 8.437548], [2.027761, 0.585365, 9.875097], [7.604106, 0.292682, 7.0], [6.083285, 1.756093, 8.437548], [-1.01388, 11.121923, 9.875097], [4.562464, 10.82924, 7.0], [9.631867, 0.878047, 8.437548], [2.534702, 10.243876, 9.875097], [-5.069403, 9.951194, 7.0], [0.0, 0.0, 8.437548], [6.083285, 9.36583, 9.875097], [4.703484, 7.779737, 13.214097], [3.605113, 9.682171, 14.524041], [2.506742, 7.779736, 15.941598], [7.998596, 5.877303, 13.214097], [6.900225, 7.779736, 14.524041], [5.801855, 5.877302, 15.941598], [-1.886741, 7.779737, 13.214097], [-2.985112, 9.682171, 14.524041], [-4.083483, 7.779736, 15.941598], [1.408371, 5.877303, 13.214097], [0.31, 7.779736, 14.524041], [-0.78837, 5.877302, 15.941598], [4.703483, 3.974868, 13.214097], [3.605113, 5.877302, 14.524041], [2.506742, 3.974868, 15.941598], [7.998596, 2.072434, 13.214097], [6.900225, 3.974868, 14.524041], [5.801854, 2.072434, 15.941598], [11.293708, 0.17, 13.214097], [10.195338, 2.072434, 14.524041], [9.096967, 0.17, 15.941598], [-1.886742, 3.974868, 13.214097], [-2.985112, 5.877302, 14.524041], [9.096967, 3.974868, 15.941598], [1.408371, 2.072434, 13.214097], [0.31, 3.974868, 14.524041], [-0.788371, 2.072434, 15.941598], [4.703483, 0.17, 13.214097], [3.605113, 2.072434, 14.524041], [2.506742, 0.17, 15.941598], [1.408371, 9.682171, 13.214097], [6.900225, 0.17, 14.524041], [-0.78837, 9.68217, 15.941598], [-5.181854, 9.682171, 13.214097], [0.31, 0.17, 14.524041], [5.801855, 9.68217, 15.941598]]}, "relaxed": {"symbols": ["S", "Hf", "S", "S", "Hf", "S", "S", "Hf", "S", "S", "Hf", "S", "S", "Hf", "S", "S", "Hf", "S", "S", "Hf", "S", "S", "Hf", "S", "S", "Hf", "S", "S", "Hf", "S", "S", "Hf", "S", "S", "Hf", "S", "S", "Hf", "S", "Se", "Pt", "Te", "Se", "Pt", "Te", "Se", "Pt", "Te", "Se", "Pt", "Te", "Se", "Pt", "Te", "Se", "Pt", "Te", "Se", "Pt", "Te", "Se", "Pt", "Te", "Se", "Pt", "Te", "Se", "Pt", "Te", "Se", "Pt", "Te", "Se", "Pt", "Te"], "cell": [[13.18045, 0.0, 0.0], [-6.590224, 11.414605, 0.0], [0.0, 0.0, 22.954497]], "positions": [[-1.520541, 9.071246, 7.001835], [-3.042237, 10.536261, 8.429386], [-3.549292, 8.490118, 9.859006], [2.027556, 8.195053, 7.002193], [0.506322, 9.658108, 8.428468], [0.001589, 7.610659, 9.857006], [5.576908, 7.317976, 7.002696], [4.055627, 8.781074, 8.42992], [3.548202, 6.728683, 9.855822], [9.124574, 6.441005, 7.001281], [7.604448, 7.902662, 8.430302], [7.0908, 5.853113, 9.848043], [-0.50588, 5.562162, 7.002437], [-2.027767, 7.024098, 8.42969], [-2.538724, 4.979312, 9.85101], [3.039798, 4.682698, 7.001896], [1.521088, 6.146657, 8.430078], [1.010852, 4.095557, 9.858591], [6.589018, 3.805532, 7.0], [5.069553, 5.269004, 8.426841], [4.562345, 3.213266, 9.845649], [10.139424, 2.926905, 7.002176], [8.61852, 4.390405, 8.425876], [8.11209, 2.344929, 9.839385], [0.507231, 2.04905, 7.002366], [-1.012788, 3.511662, 8.428942], [11.660291, 1.467266, 9.854916], [4.054176, 1.170139, 7.002128], [2.534866, 2.634417, 8.429525], [2.029584, 0.58287, 9.858032], [7.605724, 0.291043, 7.000853], [6.083216, 1.756202, 8.425246], [-1.009114, 11.120622, 9.848232], [4.564086, 10.828892, 7.001821], [9.632087, 0.877395, 8.427685], [2.540634, 10.244701, 9.853816], [-5.068966, 9.950919, 7.002219], [0.000362, -0.000204, 8.430952], [6.083201, 9.365948, 9.859963], [4.704902, 7.780585, 13.191316], [3.604128, 9.682126, 14.515761], [2.505307, 7.779514, 15.953376], [8.006106, 5.878052, 13.19867], [6.899634, 7.780501, 14.514388], [5.801634, 5.878626, 15.951979], [-1.885477, 7.779003, 13.19074], [-2.987031, 9.68199, 14.515151], [-4.082791, 7.779134, 15.950989], [1.408498, 5.879372, 13.190555], [0.30863, 7.778695, 14.515969], [-0.786844, 5.877188, 15.954497], [4.703722, 3.981403, 13.20112], [3.605141, 5.87923, 14.516213], [2.506306, 3.976709, 15.95292], [7.997219, 2.069077, 13.205686], [6.900143, 3.976198, 14.51911], [5.800995, 2.072286, 15.951528], [11.292025, 0.164423, 13.192892], [10.19592, 2.070649, 14.516891], [9.096808, 0.168786, 15.952085], [-1.883, 3.971223, 13.195357], [-2.983017, 5.877256, 14.516337], [9.098615, 3.975034, 15.951984], [1.40578, 2.075675, 13.191042], [0.309984, 3.97543, 14.516268], [-0.787376, 2.072523, 15.951108], [4.697799, 0.173166, 13.197471], [3.602853, 2.072615, 14.51645], [2.506661, 0.170023, 15.950693], [1.403541, 9.678558, 13.194507], [6.899467, 0.168548, 14.51764], [-0.789032, 9.680562, 15.952723], [-5.180838, 9.68324, 13.189039], [0.310819, 0.169435, 14.513106], [5.801574, 9.682318, 15.950091]]}}, "run_times": ["r²SCAN+rVV10 relaxation of a free sheet in VASP, on 9×9 k-points (3 atoms): 265 s on 16 vCPUs (Intel Xeon).", "r²SCAN and HSE06 bands of a free sheet in VASP, on 18×18 k-points (3 atoms): 206 s on 16 vCPUs (Intel Xeon).", "r²SCAN bands of a free sheet with spin–orbit coupling in VASP, on 36×36 k-points (3 atoms): 525 s on 16 vCPUs (AMD EPYC).", "r²SCAN+rVV10 relaxation of a free sheet in VASP, on 8×8 k-points (3 atoms): 278 s on 16 vCPUs (AMD EPYC).", "r²SCAN and HSE06 bands of a free sheet in VASP, on 12×12 k-points (3 atoms): 87 s on 16 vCPUs (Intel Xeon).", "r²SCAN bands of a free sheet with spin–orbit coupling in VASP, on 24×24 k-points (3 atoms): 518 s on 16 vCPUs (AMD EPYC).", "r²SCAN+rVV10 search for the stack's spacing in VASP, on 2×2 k-points (75 atoms): 1,665 s on 60 vCPUs (Intel Xeon).", "r²SCAN+rVV10 relaxation of the stack in VASP, on 2×2 k-points (75 atoms): 1,623 s on 60 vCPUs (Intel Xeon).", "r²SCAN+rVV10 energy and dipole of the stack in VASP, on 2×2 k-points (75 atoms): 1,476 s on 60 vCPUs (Intel Xeon).", "r²SCAN+rVV10 energy and dipole of the stack's lower sheet in VASP, on 2×2 k-points (39 atoms): 590 s on 60 vCPUs (Intel Xeon).", "r²SCAN+rVV10 energy and dipole of the stack's upper sheet in VASP, on 2×2 k-points (36 atoms): 295 s on 60 vCPUs (Intel Xeon)."]}